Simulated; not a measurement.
{"film": "amorphous In–Ga–Zn oxide (In:Ga:Zn = 1:1:2)", "defect": "one added H", "series": "Added H atoms in amorphous In–Ga–Zn oxide (In:Ga:Zn = 1:1:2), from site to site", "method": "Plane-wave PAW DFT in our DFT code, at the one k-point (¼, ¼, ¼) and at the film's own fixed lattice. r²SCAN found the structures, with the middle of a smooth cutoff at 330 eV in the searches and then at 540 eV. HSE06, DD-PBE0 and HISS are single points at those structures, at 510 eV. DD-PBE0 has 1/ε∞ = 0.28 of exact exchange, by the film's calculated ε∞, and HISS is a double range-separated hybrid. An even number of electrons was relaxed without spin, and then tested for a lower magnetic state in r²SCAN, but in the hybrids only at saddles with a narrow gap. \"HSE06, relaxed\" is no single point, but has each structure converged again in HSE06. At each charge DFT relaxed starting structures about the site, and for a full shell that stayed there a learned potential proposed more. The lowest form at the site was taken, which needn't be the lowest in the cell. Where hops were searched, it then settled, step by step, into any lower minimum that it reaches with its electrons kept, either over less than 0.2 eV or, if that minimum is no hop away, by a way no higher than its lowest hop. Values are for the settled form unless they say otherwise. H was searched throughout one sphere, of radius 3.5 Å about an O, so its forms lie at different places. At +1 it's a hydroxyl. At −1 it was searched as H⁻ on metal, and separately as a hydroxyl beside two electrons that metals trap within 4.2 Å of the H, and a level takes the lower of those in each method unless it says otherwise. That second search mostly began by drawing two metals together as the O between them made way. It had no learned potential, hops or settling, so how fast its form arises is unknown, and charge 0 wasn't started from it. A formation energy has the Fermi level at the conduction edge, counts O from ½O₂ and H from ½H₂ at rest, and has Kumagai and Oba's correction for a charge's images. A level (q/q′) is the Fermi level at which those charges tie. Levels are counted from the same method's conduction edge in the perfect cell, with its atoms at rest, so a negative one is in the gap and a positive one in the band. That edge is at Γ, from a 2×2×2 mesh. Electrons that spread over more than a quarter of the atoms are the band's, and give no value. Atoms' shares and charges, lengths and harmonic wavenumbers are r²SCAN's. A free energy adds the ideal gas and three modes for each atom that comes or goes, and no other change in the film's vibrations or edges. To see whether the glass itself had relaxed, each full shell's form was undone, with any missing O put back in the best of up to 25 holes. A form one hop away wasn't, and may include such a gain. It's the end of one of the lowest few hops, and others may end lower. In, Ga and Zn count as bonded to O within 2.65, 2.35 and 2.5 Å, and to H within 2.45, 2.2 and 2.25. A bond to O is broken or made if it passes that by 0.15 Å on both sides. Coordinates are in Å from the O, the vacant site, the H or the middle of two H.", "film's_making": "The film is modelled by 8 cubic, periodic and stoichiometric cells of 162 atoms, with no surface and no hydrogen of their own. A learned potential cooled each from a melt, at 30 K/ps from 1,900 to 700 K, at no pressure. Most compositions were cooled more slowly, but those like this one then tend to crystallise. r²SCAN relaxed the cells to zero pressure, though a cube keeps a shear stress of about 1 GPa, and aged them: it put a vacancy (neutral, and +2) or a proton at each O, or a hydride beside each metal atom, relaxed, undid that and relaxed again, and kept any form that was over 0.04 eV lower with no O–O or metal–metal bond. A wider search can still find lower ones. A sputtered or ALD film isn't made so, and its structure may differ.", "known_errors": "At 34 sites r²SCAN's search was repeated with twice the effort and another seed. Of their 60 forms, 49 kept their energy within 0.05 eV. Seven came out lower, by up to 0.4 eV (about 30% of r²SCAN's gap), and four higher, by up to 0.75. Forms in five compositions were relaxed again in cells eight times as large, in r²SCAN at the lower cutoff and with no new search. Some bare vacancies then gave their electrons to the band, and fell by 0.4 to 1.5 eV (30% of r²SCAN's gap or more), so the small cell can hold forms that a film wouldn't. They were all three neutral ones whose filled level lay within 0.3 eV of the conduction edge, three of 13 from there to 0.7, and seven of nine at +1 within 0.6, but none of 13 deeper forms. With electrons kept at the defect, 39 levels moved by 0.05 eV (root mean square; 4% of that gap), and 81 formation energies by 0.06, but 20 others, in which more than five atoms move over 0.5 Å, by 0.18 (15%). At the same structures, 16 r²SCAN levels differed in VASP by 0.04 eV, and 40 formation energies by 0.07 (root mean squares; 3 and 5% of the gap). From each method's conduction edge, 29 levels lay on average 0.57 eV higher in r²SCAN than in the RPA with G₀W₀'s edge, and 0.40 higher in HSE06 (19 and 14% of G₀W₀'s gap). DD-PBE0's and HISS's differed from the RPA's by 2 and 5% of it (root mean squares), though their gaps are 17% wider. Those tests were made before the hydroxyl was searched at −1. With about twice the starts its energy stayed within 0.05 eV at 17 of 24 sites, fell at six, by up to 0.3 eV (about 25% of r²SCAN's gap), and rose at one, by 0.4. A site then also starts from the whole cell's other minima, which lowered about one in eight, by a median of 0.3 eV and up to 1.2. Others may be missed by as much. In cells eight times as large, 20 forms with two electrons trapped beside one H were relaxed again too. Five of the nine whose filled level lay over r²SCAN's conduction edge or within 0.3 eV of it gave them to the band, but none of 11 deeper ones. With their electrons kept, their levels moved by 0.05 eV (root mean square; 3% of r²SCAN's gap). With the hydroxyl, 13 r²SCAN levels differed in VASP by 0.02 eV (2% of the gap), and 11 lay on average 0.57 eV over the RPA's, HSE06's 0.36 over, DD-PBE0's 0.04 under and HISS's 0.06 over (19, 12, 1 and 2% of G₀W₀'s gap). The correction for images puts its whole charge at the H, which by a model of two point charges lowers its level by about 0.02 eV.", "lab_check": "We found no measured thermodynamic level or formation energy of this defect in an amorphous film, so those and their trends with composition are unchecked. r²SCAN and HSE06 make H a shallow donor in crystalline ZnO, In₂O₃ and β-Ga₂O₃, as H or muonium is observed to be, while DD-PBE0 and HISS put its (+1/−1) level 0.3 eV under β-Ga₂O₃'s conduction edge. In dense amorphous InGaZnO₄ each method makes the lowest H⁺ stabler than the lowest H⁻ up to the conduction edge, in all eight cells, and in HSE06 no neutral atom was stable at any of 58 sites, as measured carriers and muons imply. A hydroxyl beside two trapped electrons, which was searched after that check, is stabler than the cell's lowest H⁺ at the edge in one of them in DD-PBE0 and HISS, and in none in r²SCAN or HSE06. With no bar set, H⁻'s filled level there (at the 50 or so sites where it stood out from the valence band) was on average 27% shallower in HSE06 than a measured state that grows with H but may be OH's, and 3 to 6% deeper in HISS and DD-PBE0. Five of hydrogen's harmonic wavenumbers in crystalline ZnO and In₂O₃ were 5.3% from measured ones in r²SCAN (root mean square, with the stretches' anharmonicity taken out), which just misses our bar of 5%. HSE06's gap of amorphous InGaZnO₄ is 21% under measured ones, and DD-PBE0's and HISS's are 8 to 9% over.", "cell": {"atoms": "In18 Ga18 Zn36 O90", "side_Å": 12.83, "film's_density_g/cm³": 5.67}, "site": "cell 5, site 159, an O that was chosen at random, apart from its cell's others", "cell's_gap_eV": {"r²SCAN": 1.43, "HSE06": 2.56, "DD-PBE0": 3.55, "HISS": 3.47, "HSE06, relaxed": 2.6}, "calculated_static_permittivity_in_the_correction": 11.5, "charges": [{"charge": "+1", "starting_structures": "54, of which 4 went to another place or bonding", "hydrogen_is": "a hydroxyl", "hydrogen": [{"nearest_O_Å": 0.988, "next_O_Å": 1.76, "between_those_O_Å": 2.73, "nearest_O's_metals": "Zn at 2.08 Å (4 O), Zn at 2.11 Å (4 O), In at 2.13 Å (5 O)", "Bader_charge_e": 0.62}], "from_the_chosen_site_Å": 1.91, "film's_change": {"furthest_move": "Zn by 0.33 Å"}, "atoms_within_3.5_Å_xyz": "H 0.00 0.00 0.00; O -0.07 0.89 -0.42; O -0.22 -1.67 0.48; Zn 0.75 0.46 -2.28; Zn -1.99 1.67 -0.01; Ga -1.74 -1.18 1.54; O -2.71 -0.12 0.36; In 1.31 2.46 0.04; Ga 1.26 -1.99 1.52; O 2.13 -0.83 -1.67; O 2.53 -0.64 1.39; O -1.43 -0.08 3.03; O 0.82 2.42 2.17; Zn -0.37 -3.26 -0.78; Ga 3.34 -0.53 -0.27; O -0.64 -0.42 -3.33; O 1.52 2.29 -2.16", "H's_wavenumbers_cm⁻¹": [3261, 1046, 912], "formation_energy_eV": {"r²SCAN": -0.95, "HSE06": -0.72, "DD-PBE0": -0.31, "HISS": -0.38, "HSE06, relaxed": -0.7}, "of_which_the_images'_correction_in_r²SCAN_eV": 0.14, "to_add_for_a_free_energy_eV": {"for its H, against 0.05 bar of H₂": {"100 °C": 0.44}}}, {"charge": "0", "searched_without": "any start from the hydroxyl beside trapped electrons, which with one electron may be a form too, and the lowest", "starting_structures": "2, of which 2 gave electrons to the conduction band", "no_form": "r²SCAN found none here, and the hybrids weren't tried."}, {"charge": "−1", "searched_as": "H⁻ on metal", "starting_structures": "45, of which 14 went to another place or bonding and 6 gave electrons to the conduction band", "hydrogen_is": "H on metal", "hydrogen": [{"nearest_O_Å": 2.344, "its_metals": "Ga at 1.66 Å (4 O), In at 1.87 Å (5 O)", "Bader_charge_e": -0.46}], "from_the_chosen_site_Å": 3.66, "film's_change": {"furthest_move": "O by 1.11 Å", "move_over_0.5_Å": "2 O and 1 Ga", "bonds_broken": "1 Ga–O and 1 Zn–O", "bonds_made": "1 Ga–O"}, "atoms_within_3.5_Å_xyz": "H 0.00 0.00 0.00; Ga 1.11 -1.14 -0.47; In -1.03 1.54 -0.22; O 0.63 -1.86 1.28; O 2.19 0.42 -0.97; O -0.01 -1.62 -1.96; O -2.51 0.24 -0.79; O 0.66 2.52 0.67; Zn -1.58 -0.45 -2.29; O -0.66 1.43 -2.49; O -1.46 1.64 1.96; Zn 2.38 1.66 0.51; Zn 1.22 1.50 -2.54; Ga -0.88 -2.91 1.25", "H's_wavenumbers_cm⁻¹": [1854, 844, 690], "highest_filled_Kohn–Sham_level_with_over_8%_on_H,_where_near_or_over_the_valence_edge_eV": {"r²SCAN": -0.98, "HSE06": -1.94, "DD-PBE0": -2.9, "HISS": -2.73, "HSE06, relaxed": -1.97}, "formation_energy_eV": {"r²SCAN": 1.33, "HSE06": 1.18, "DD-PBE0": 0.79, "HISS": 0.92, "HSE06, relaxed": 1.15}, "of_which_the_images'_correction_in_r²SCAN_eV": 0.13, "to_add_for_a_free_energy_eV": {"for its H, against 0.05 bar of H₂": {"100 °C": 0.33}}}, {"charge": "−1", "searched_as": "a hydroxyl beside two trapped electrons", "starting_structures": "85, of which 14 went to another place or bonding, 39 gave electrons to the conduction band and 1 trapped their charge elsewhere in the film", "hydrogen_is": "a hydroxyl", "hydrogen": [{"nearest_O_Å": 0.986, "next_O_Å": 1.67, "between_those_O_Å": 2.63, "nearest_O's_metals": "Zn at 2.00 Å (4 O), Zn at 2.03 Å (4 O), Zn at 2.11 Å (4 O)", "Bader_charge_e": 0.61}], "trapped_electrons": {"of_the_highest_filled_level": "In with 4 O has 26% (and gains 0.72 e)"}, "from_the_chosen_site_Å": 1.73, "film's_change": {"furthest_move": "O by 1.33 Å", "move_over_0.5_Å": "1 O", "bonds_broken": "1 In–O", "bonds_made": "1 Zn–O"}, "atoms_within_3.5_Å_xyz": "H 0.00 0.00 0.00; O -0.36 0.63 -0.66; O 0.19 -1.35 0.96; Zn 1.20 0.88 -1.89; Zn -1.45 -0.70 -1.88; Zn -1.49 1.99 0.35; Ga -1.33 -0.81 2.00; O -2.43 0.30 1.00; O 2.58 -0.44 -1.28; Zn 0.11 -2.90 -0.35; Ga 1.71 -1.59 1.95; O -0.09 -0.11 -3.14; In 1.77 2.65 0.55; O -1.53 -2.63 -1.35", "H's_wavenumbers_cm⁻¹": [3268, 1107, 935], "trapped_electrons'_Kohn–Sham_level_eV": {"r²SCAN": 0.32, "HSE06": 0.0, "DD-PBE0": -0.75, "HISS": -0.2, "HSE06, relaxed": -0.36}, "formation_energy_eV": {"r²SCAN": 0.88, "HSE06": 0.75, "DD-PBE0": 0.42, "HISS": 0.72, "HSE06, relaxed": 0.67}, "of_which_the_images'_correction_in_r²SCAN_eV": 0.07, "relaxed_at_+1,_in_r²SCAN_at_the_lower_cutoff": {"over_the_form_given_at_+1_eV": 0.0, "film's_furthest_atom_from_its_first_place_Å": 0.33}}], "level_(+1/−1)_from_the_conduction_edge_eV": {"r²SCAN": 0.91, "HSE06": 0.74, "DD-PBE0": 0.36, "HISS": 0.55, "HSE06, relaxed": 0.69}, "that_level_with_each_form_at_−1_eV": {"searched as H⁻ on metal": {"r²SCAN": 1.14, "HSE06": 0.95, "DD-PBE0": 0.55, "HISS": 0.65, "HSE06, relaxed": 0.92}, "searched as a hydroxyl beside two trapped electrons": {"r²SCAN": 0.91, "HSE06": 0.74, "DD-PBE0": 0.36, "HISS": 0.55, "HSE06, relaxed": 0.69}}, "stable_charge_at_the_conduction_edge,_before_any_hop": {"r²SCAN": "+1", "HSE06": "+1", "DD-PBE0": "+1", "HISS": "+1", "HSE06, relaxed": "+1"}, "those_methods_agree_on_it": true, "notes": ["In the first form at −1, it settled outside the places or the bonding that were searched, and the values are for where it went.", "In the second form at −1, in r²SCAN, HSE06 and HISS, the highest filled level lies over the conduction edge or within 0.3 eV of it, so in a larger cell the band may take its electrons."], "note_on_the_runs": "A run of rough relaxations has up to four, with the time of all and the steps of the longest.", "run_times": ["rough r²SCAN relaxations of a search, in our DFT code, 32 runs (162 to 163 atoms): 54 to 456 s each on 8 vCPUs (AMD EPYC, Intel Xeon).", "relaxations with a learned potential, and not DFT, 2 runs (163 atoms): 6 to 9 s each on one shared H100.", "r²SCAN relaxation and single point, in our DFT code, 5 runs (162 to 163 atoms): 198 to 550 s each on 8 vCPUs (AMD EPYC, Intel Xeon).", "single points in HSE06, DD-PBE0, HISS, with the search for lower states, in our DFT code, 3 runs (162 to 163 atoms): 36 to 56 s each on one H200.", "HSE06 relaxation and single point, in our DFT code, 3 runs (162 to 163 atoms): 20 to 28 s each on one H200.", "r²SCAN force constants by finite differences, in our DFT code, 3 runs (163 atoms): 241 to 770 s each on 8 vCPUs (AMD EPYC, Intel Xeon).", "the molecule H₂ in each method, in our DFT code (2 atoms): 43 s on one H200.", "rough r²SCAN relaxations of a search, in our DFT code, 24 runs (162 to 163 atoms): 120 to 2,101 s each on 4 vCPUs (AMD EPYC, Intel Xeon).", "single points in HSE06, DD-PBE0, HISS, with the search for lower states, in our DFT code (163 atoms): 44 s on one H100.", "HSE06 relaxation and single point, in our DFT code (163 atoms): 23 s on one H100.", "single points in r²SCAN, HSE06, DD-PBE0, HISS, with the search for lower states, in our DFT code (162 atoms): 134 s on one H200.", "single points in HSE06, with the search for lower states, in our DFT code (162 atoms): 33 s on one H200."]}